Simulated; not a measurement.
{"film": "amorphous Ga–Zn oxide (Ga:Zn = 1:2)", "defect": "a proton", "series": "Protons in whole cells of amorphous In–Ga–Zn oxides, from film to film", "method": "Plane-wave PAW DFT in our DFT code, at the one k-point (¼, ¼, ¼) and at the film's own fixed lattice. r²SCAN found the structures, with the middle of a smooth cutoff at 330 eV in the searches and then at 540 eV. HSE06, DD-PBE0 and HISS are single points at those structures, at 510 eV. DD-PBE0 has 1/ε∞ = 0.302 of exact exchange, by the film's calculated ε∞, and HISS is a double range-separated hybrid. An even number of electrons was relaxed without spin, and then tested for a lower magnetic state in r²SCAN, but not in the hybrids. \"HSE06, relaxed\" has each structure converged again in HSE06. The search alone was at the k-point (½, ½, ½). A site is named by the metals about its O in the perfect film. The proton was relaxed from three starts on every O, and from more on the lower ones, with no anneal of the film. The hydride was relaxed in holes throughout the cell, and again about the lowest. A minimum or a hop wasn't kept if its atoms that move over 0.5 Å are 20 or more, and form a chain across the cell, and so join their own images. A glass can relax for good when it's disturbed. So at low or limiting minima the defect was undone and the film relaxed, and any gain of over 0.05 eV was added back there, and at each minimum that is nearer to that film than to the first. That test can miss a gain, so a low site may still owe some of its depth to one. It can also find a gain that a form hadn't taken, which puts that form too high. At −1, H was also searched throughout the cell as a hydroxyl beside two electrons that metals trap, mostly by drawing two metals together as the O between them made way. That search was at (¼, ¼, ¼), and passed over any form whose undoing left the glass itself lower. Each such form has its own correction for images. It had no hops, so how fast it arises is unknown. Hops between those minima were then tried in rounds, the likeliest to carry the flow first, by nudged elastic bands or from guessed saddles, and each saddle was converged and relaxed down both sides. It gets the lesser of their gains, and lies no lower than either. A converged elastic band also joins its own ends, at its top, and a low one that failed to was run longer, with twice the images. A band can step over a narrow saddle or a gain, or pass through a minimum or a hop that spans the cell, and so may join its ends too low. The search paired only minima whose O lie within 3.5 Å in the perfect film, and tried at most two hops between two O. But the film can shift two O together, so a last stage also allowed pairs whose O lie further apart, and any hop that was guessed to be low. It tried those that were likely to lower the way across, in up to six rounds. The long-range barrier is the top of the lowest way that was found from a site to its own periodic image, over the cell's lowest site, without the zero-point energy. The diffusivity D is that of one defect in equilibrium on the whole periodic network, as the mean of three axes. The search aims at the lowest way in any direction, so D is often that of one channel, which repeats from cell to cell. Rates are from harmonic transition-state theory with quantum modes and no thermal expansion, times Skodje and Truhlar's tunnelling factor for a parabolic barrier. A prefactor is one saddle's rate divided by exp(−barrier/kT), so it includes the zero-point energy, which the barrier leaves out. Every method's rate has r²SCAN's prefactor, in which any other mode within 15 cm⁻¹ of zero counts as 15. The modes are the whole cell's, at the search's settings. A site's share of the time includes its vibrations' free energy, and a rate from the lowest site counts only for that site's share. Only the sites and saddles that matter most were converged at 540 eV, and have their own hybrids and modes. The rest keep the search's energies, moved as those moved on average, though a hybrid can reorder them by a few tenths of an eV. A linear fit of ours, of the hybrids' energies to interatomic distances, then picked any further minima of charge +1 that a hybrid might put under the lowest, and up to three of those were converged too. One was passed over if it lay in another relaxed film, or if its own or a neighbour's undoing showed a gain in r²SCAN, or by that fit one of over half its depth in a hybrid. No value is the fit's. It also picked saddles to converge, where their assumed heights made a hybrid's way across seem too low or too high. A step's free energy is never taken as lower than that of either end. Where unconverged minima more than halved D in that way, the weightiest were converged too. A missed hop would make D too low, and a missed deeper site too high. A real film also has rarer and deeper sites than one cell, and other defects that trap, so fewer defects should move more slowly there. A formation energy has the Fermi level at the same method's conduction edge, with the atoms at rest, counts O from ½O₂ and H from ½H₂, and has Kumagai and Oba's correction for a charge's images, as the mean over the cell's converged structures at that charge. The level is the Fermi level at which the lowest forms that were found at the two charges tie, wherever they lie in the cell. It's counted from that edge, so one in the gap is negative. D at the edge is for the Fermi level at the conduction edge, if the proton freely becomes the cell's lowest hydride or, where that was searched, its lowest hydroxyl beside two trapped electrons, which are assumed not to move. It counts H's own three modes in each. A hydride can in fact hop, which may raise it by several decades where the (+1/−1) level is in the gap, while a lower form at −1 would lower it. In, Ga and Zn count as bonded to O within 2.65, 2.35 and 2.5 Å, and to H within 2.45, 2.2 and 2.25. A bond to O is broken or made if it passes that by 0.15 Å on both sides.", "film's_making": "The film is modelled by 7 cubic, periodic and stoichiometric cells of 156 atoms, with no surface and no hydrogen of their own. A learned potential cooled each from a melt, at 30 K/ps from 1,900 to 700 K, at no pressure. Most compositions were cooled more slowly, but those like this one then tend to crystallise. 1 more of this film's cells was dropped for beginning to crystallise. r²SCAN relaxed the cells to zero pressure, though a cube keeps a shear stress of about 1 GPa, and aged them: it put a vacancy (neutral, and +2) or a proton at each O, or a hydride beside each metal atom, relaxed, undid that and relaxed again, and kept any form that was over 0.04 eV lower with no O–O or metal–metal bond. A wider search can still find lower ones. A sputtered or ALD film isn't made so, and its structure may differ.", "known_errors": "In six cells of different compositions, r²SCAN's search went on with more starts at every O and about 70% more hops, but within its limits on which minima it pairs. That moved the barrier by at most 0.04 eV (3%), and D at 300 °C by at most 0.4 of a decade. An anneal by a learned potential, of 32 ps at up to 900 K, then led to a deeper site in two, by 0.12 and 0.18 eV (9 and 15% of the barrier, and about a decade in D), or in all six, by up to 0.5, if changes that span the cell count. In 14 cells the lowest site and the two weightiest saddles were converged again in a cell eight times as large, in r²SCAN at the lower cutoff and with no new search. The heights of 27 saddles moved by 0.12 eV (root mean square; 9% of the mean barrier), and by up to 0.3, while 1 didn't converge. None of those cells was of lowered density. Some of a site's depth in a hybrid may be a gain of the film's that r²SCAN lacks. The remaining tests were of single hops in such films. At the full cutoff and with opposite finite differences, 12 hops' r²SCAN prefactors moved by 0.08 of a decade (root mean square; 20%), but the harmonic approximation itself wasn't tested. At the same structures, 31 r²SCAN barriers differed in VASP by 0.05 eV (root mean square; 6%). Against the RPA at the same structures, 36 barriers of defects with H were on average 12% lower in r²SCAN, and 7 to 8% in HSE06 and DD-PBE0, while HISS's scattered by 12%. For 24 of bare vacancies, the root mean square difference was 5% in HSE06 and DD-PBE0, 10% in r²SCAN and 14% in HISS.", "lab_check": "For H⁺ in crystalline In₂O₃, HSE06's diffusivity at 450 °C was 6 times the measured one, within our bar of 30 times, but its activation energy was 44% (0.21 eV) too high, which misses our bar of 25%. In amorphous InGaZnO₄, HSE06's diffusivity (a geometric mean of eight cells) was off from four measured ones by a factor of 12 (from the logarithms' root mean square), within the bar of 30, being about 12 times too low at 100 °C and 19 times too high at 400. Its activation energy was 54% (0.44 eV) over the slope through those four, which misses the bar of 25%, and the other methods' were 46 to 68% over. The search was widened after the first comparison, in which HSE06 had a factor of 14 and 61%. The four are from one study, by way of a later paper's figure, of films rich in H whose ratio we took to be 1:1:1, and don't lie on one line: deuterium's slope up to 200 °C is 0.89 eV, and H's from 300 °C is 1.29. In crystalline ZnO, where we set no bar as measured slopes disagree, HSE06's diffusivity at 300 °C was about 85 times two measured ones, which traps may lower. Models of films' anneals and transistors' drift that were built on like calculations have missed their tests against measurements.", "cell": {"name": "cell 4", "atoms": "Ga24 Zn48 O84", "side_Å": 12.56, "film's_density_g/cm³": 5.14, "defects_per_cm³": "5e+20"}, "search": "384 relaxations and 405 tried hops gave 362 minima and 336 saddles that were kept. Of those, 4 sites and 10 tops were converged at 540 eV and kept, which in r²SCAN at 300 °C have 99% of the defect's time and 83% of the resistance. The main ones are given.", "lowest_sites": [{"site": "O 103 (GaZn2)", "hydrogen": [{"nearest_O_Å": 0.974, "next_O_Å": 1.99, "between_those_O_Å": 2.96, "nearest_O's_metals": "Zn at 1.89 Å (4 O), Zn at 1.98 Å (4 O)", "Bader_charge_e": 0.61}], "film's_change": {"furthest_move": "Ga by 1.71 Å", "move_over_0.5_Å": "1 Ga and 1 Zn", "bonds_broken": "1 Ga–O and 1 Zn–O", "bonds_made": "2 Ga–O and 1 Zn–O"}, "over_the_lowest_eV": {"r²SCAN": 0.0, "HSE06": 0.0, "DD-PBE0": 0.0, "HISS": 0.11, "HSE06, relaxed": 0.0}, "share_of_the_defect's_time_in_r²SCAN": {"100 °C": "96%", "400 °C": "76%"}}, {"site": "O 90 (Ga3)", "hydrogen": [{"nearest_O_Å": 1.012, "next_O_Å": 1.6, "between_those_O_Å": 2.61, "nearest_O's_metals": "Ga at 1.86 Å (4 O), Ga at 1.89 Å (4 O)", "Bader_charge_e": 0.64}], "film's_change": {"furthest_move": "O by 1.34 Å", "move_over_0.5_Å": "5 O and 4 Zn", "bonds_broken": "1 Ga–O and 4 Zn–O", "bonds_made": "6 Zn–O"}, "over_the_lowest_eV": {"r²SCAN": 0.13, "HSE06": 0.11, "DD-PBE0": 0.06, "HISS": 0.0, "HSE06, relaxed": 0.1}, "share_of_the_defect's_time_in_r²SCAN": {"100 °C": "2%", "400 °C": "9%"}}], "lowest_way_across_in_r²SCAN": {"steps": 18, "sites": "O 153 (GaZn2), O 127 (Zn3), O 110 (Ga2Zn), O 129 (GaZn2), O 138 (GaZn2), O 90 (Ga3), O 124 (GaZn2), O 153 (GaZn2)"}, "limiting_steps": [{"step": "the proton moves to another O", "top": "a saddle", "sites": ["GaZn2", "GaZn3"], "H_moves_Å": 2.1, "film's_change": {"furthest_move": "Zn by 1.02 Å", "move_over_0.5_Å": "2 Zn and 1 O", "bonds_broken": "2 Zn–O", "bonds_made": "3 Zn–O"}, "hydrogen": [{"nearest_O_Å": 1.194, "next_O_Å": 1.29, "between_those_O_Å": 2.47, "nearest_O's_metals": "Ga at 1.87 Å (4 O), Zn at 1.98 Å (4 O), Zn at 2.15 Å (4 O)", "Bader_charge_e": 0.63}], "atoms_within_3.5_Å_of_the_moving_H_xyz": "H 0.00 0.00 0.00; O -0.38 -0.56 0.99; O 0.45 0.77 -0.93; Zn -0.24 1.22 1.84; Ga 1.03 -1.67 1.53; Zn -1.73 1.57 -1.21; O -1.43 2.20 0.62; Zn 0.70 0.05 -2.70; O 1.46 -2.55 -0.05; Ga 0.86 2.59 -1.38; Zn -2.24 -0.89 2.01; O 2.20 -0.52 2.38", "imaginary_wavenumber_cm⁻¹": 948, "over_the_lowest_site_eV": {"r²SCAN": 1.38, "HSE06": 1.44, "DD-PBE0": 1.46, "HISS": 1.63, "HSE06, relaxed": 1.44}, "prefactor_from_r²SCAN's_lowest_site_THz": {"100 °C": 890.0, "200 °C": 310.0, "300 °C": 170.0, "400 °C": 110.0}, "share_of_the_network's_resistance_in_r²SCAN": {"100 °C": "39%", "400 °C": "25%"}, "sets_the_barrier_in": ["HSE06", "DD-PBE0", "HSE06, relaxed"]}, {"step": "the film rearranges about the defect", "top": "a saddle", "sites": ["GaZn2"], "H_moves_Å": 0.8, "film's_change": {"furthest_move": "Ga by 1.11 Å", "move_over_0.5_Å": "1 Ga and 1 Zn", "bonds_broken": "1 Ga–O and 1 Zn–O", "bonds_made": "1 Ga–O"}, "hydrogen": [{"nearest_O_Å": 0.978, "next_O_Å": 2.07, "between_those_O_Å": 2.74, "nearest_O's_metals": "Ga at 1.91 Å (4 O), Zn at 2.12 Å (4 O), Zn at 2.19 Å (5 O)", "Bader_charge_e": 0.61}], "atoms_within_3.5_Å_of_the_moving_H_xyz": "H 0.00 0.00 0.00; O 0.71 -0.17 -0.66; O -0.19 -1.02 1.79; Ga 1.83 -1.22 0.47; O -0.30 2.34 -0.03; Zn 1.32 1.85 -0.90; Zn 0.12 -0.91 -2.63; Zn -2.08 1.93 -0.53; Zn -2.04 -0.53 2.05; O -2.90 0.99 1.07; O 2.44 -0.69 2.09; Zn -1.47 -2.91 -0.58; Ga 0.91 -0.59 3.17", "imaginary_wavenumber_cm⁻¹": 111, "over_the_lowest_site_eV": {"r²SCAN": 1.31, "HSE06": 1.39, "DD-PBE0": 1.43, "HISS": 1.59, "HSE06, relaxed": 1.39}, "prefactor_from_r²SCAN's_lowest_site_THz": {"100 °C": 19.0, "200 °C": 18.0, "300 °C": 17.0, "400 °C": 17.0}, "share_of_the_network's_resistance_in_r²SCAN": {"100 °C": "17%", "400 °C": "22%"}}, {"step": "the proton moves to another O", "top": "a saddle", "sites": ["Zn4", "GaZn3"], "H_moves_Å": 0.96, "film's_change": {"furthest_move": "Zn by 0.50 Å", "bonds_broken": "1 Zn–O", "bonds_made": "1 Zn–O"}, "hydrogen": [{"nearest_O_Å": 1.176, "next_O_Å": 1.24, "between_those_O_Å": 2.41, "nearest_O's_metals": "Zn at 1.99 Å (4 O), Ga at 2.01 Å (5 O), Zn at 2.12 Å (4 O), Zn at 2.47 Å (5 O)", "Bader_charge_e": 0.6}], "atoms_within_3.5_Å_of_the_moving_H_xyz": "H 0.00 0.00 0.00; O 0.54 -0.26 1.01; O -0.36 0.26 -1.16; Zn 0.39 1.84 0.83; Zn 1.26 -1.69 -0.18; Zn -1.37 -1.39 -1.58; Ga -0.57 -0.82 2.58; Zn 1.14 0.18 -2.52; Zn -1.04 1.97 -1.67; O -2.12 0.06 1.95; O 2.22 1.97 0.29; O 2.42 -0.90 -1.69; O 0.17 -2.58 -1.70; O -0.43 3.30 -0.33; O -0.52 -2.66 2.15; O -2.86 -1.93 -0.45", "imaginary_wavenumber_cm⁻¹": 550, "over_the_lowest_site_eV": {"r²SCAN": 1.35, "HSE06": 1.38, "DD-PBE0": 1.41, "HISS": 1.54, "HSE06, relaxed": 1.38}, "prefactor_from_r²SCAN's_lowest_site_THz": {"100 °C": 2600.0, "200 °C": 1300.0, "300 °C": 800.0, "400 °C": 580.0}, "share_of_the_network's_resistance_in_r²SCAN": {"100 °C": "11%", "400 °C": "6%"}}, {"step": "the proton turns on its O", "top": "a saddle", "sites": ["GaZn2"], "H_moves_Å": 2.4, "film's_change": {"furthest_move": "O by 0.53 Å", "move_over_0.5_Å": "1 O", "bonds_made": "1 Zn–O"}, "hydrogen": [{"nearest_O_Å": 0.959, "next_O_Å": 2.65, "between_those_O_Å": 3.16, "nearest_O's_metals": "Ga at 1.85 Å (4 O), Zn at 1.97 Å (4 O)", "Bader_charge_e": 0.57}], "atoms_within_3.5_Å_of_the_moving_H_xyz": "H 0.00 0.00 0.00; O 0.89 0.15 -0.32; Zn -1.82 0.20 1.52; Ga 2.26 -0.94 0.30; Zn 1.52 2.02 -0.40; O -0.72 1.63 1.97; O -1.39 -1.69 2.09; O -3.11 -0.08 0.18; O -0.09 2.99 -0.88; O -1.56 -0.98 -2.52; O 1.75 -2.21 1.52; Zn -1.19 2.90 0.68; Zn -2.97 0.19 -1.76; O 2.73 -1.76 -1.30", "imaginary_wavenumber_cm⁻¹": 350, "over_the_lowest_site_eV": {"r²SCAN": 1.37, "HSE06": 1.45, "DD-PBE0": 1.47, "HISS": 1.6, "HSE06, relaxed": 1.45}, "prefactor_from_r²SCAN's_lowest_site_THz": {"100 °C": 290.0, "200 °C": 260.0, "300 °C": 250.0, "400 °C": 240.0}, "share_of_the_network's_resistance_in_r²SCAN": {"100 °C": "4%", "400 °C": "5%"}, "sets_the_barrier_in": ["r²SCAN", "HISS"]}], "long-range_barrier_eV": {"r²SCAN": 1.37, "HSE06": 1.44, "DD-PBE0": 1.46, "HISS": 1.6, "HSE06, relaxed": 1.44}, "its_range_across_methods": {"eV": 0.24, "percent_of_their_mean": 16}, "that_barrier_plus_the_lowest_site's_formation_energy_eV": {"r²SCAN": 0.4, "HSE06": 0.7, "DD-PBE0": 1.21, "HISS": 1.11, "HSE06, relaxed": 0.71}, "level_(+1/−1)_between_the_lowest_forms,_with_H⁻_alone_at_−1,_from_the_conduction_edge_eV": {"r²SCAN": 0.7, "HSE06": 0.49, "DD-PBE0": 0.0, "HISS": 0.17, "HSE06, relaxed": 0.47}, "that_level_with_the_lower_of_H⁻_and_a_hydroxyl_beside_two_trapped_electrons_eV": {"r²SCAN": 0.7, "HSE06": 0.49, "DD-PBE0": 0.0, "HISS": 0.16, "HSE06, relaxed": 0.47}, "methods_agree_on_that_one's_sign": false, "diffusivity": {"100 °C": {"log10_of_D_in_cm²/s": {"r²SCAN": -18.2, "HSE06": -18.9, "DD-PBE0": -19.3, "HISS": -21.4, "HSE06, relaxed": -18.9}, "range_in_decades": 3.2, "log10_of_D_at_the_edge": {"r²SCAN": -18.2, "HSE06": -18.9, "DD-PBE0": -20.9, "HISS": -21.4, "HSE06, relaxed": -18.9}, "proton's_over_deuteron's_in_r²SCAN": 2.2}, "200 °C": {"log10_of_D_in_cm²/s": {"r²SCAN": -14.6, "HSE06": -15.2, "DD-PBE0": -15.6, "HISS": -17.2, "HSE06, relaxed": -15.2}, "range_in_decades": 2.6, "log10_of_D_at_the_edge": {"r²SCAN": -14.6, "HSE06": -15.2, "DD-PBE0": -16.7, "HISS": -17.2, "HSE06, relaxed": -15.2}, "proton's_over_deuteron's_in_r²SCAN": 1.7}, "300 °C": {"log10_of_D_in_cm²/s": {"r²SCAN": -12.3, "HSE06": -12.8, "DD-PBE0": -13.1, "HISS": -14.4, "HSE06, relaxed": -12.8}, "range_in_decades": 2.1, "log10_of_D_at_the_edge": {"r²SCAN": -12.3, "HSE06": -12.8, "HISS": -14.4, "HSE06, relaxed": -12.8}, "proton's_over_deuteron's_in_r²SCAN": 1.5}, "400 °C": {"log10_of_D_in_cm²/s": {"r²SCAN": -10.6, "HSE06": -11.1, "DD-PBE0": -11.4, "HISS": -12.4, "HSE06, relaxed": -11.1}, "range_in_decades": 1.8, "log10_of_D_at_the_edge": {"r²SCAN": -10.6, "HSE06": -11.1, "DD-PBE0": -12.1, "HISS": -12.4, "HSE06, relaxed": -11.1}, "proton's_over_deuteron's_in_r²SCAN": 1.4}}, "Arrhenius_fit_of_D": {"activation_energy_eV": {"r²SCAN": 1.26, "HSE06": 1.3, "DD-PBE0": 1.32, "HISS": 1.49, "HSE06, relaxed": 1.31}, "log10_of_D0_in_cm²/s": {"r²SCAN": -1.2, "HSE06": -1.3, "DD-PBE0": -1.5, "HISS": -1.3, "HSE06, relaxed": -1.3}}, "notes": ["The defect was undone at 37 minima of charge +1, and the film gained under 0.05 eV at each."], "run_times": ["rough r²SCAN relaxations of a search, in our DFT code (156 atoms): 8 s on one H200.", "rough r²SCAN searches for saddles, from guesses or nudged elastic bands, with their descents, in our DFT code, 401 runs (157 atoms): 77 to 3,795 s each on 4 vCPUs (AMD EPYC, Intel Xeon).", "rough r²SCAN relaxations of a search, in our DFT code, 42 runs (156 atoms): 34 to 321 s each on 4 vCPUs (AMD EPYC, Intel Xeon).", "rough r²SCAN nudged elastic bands with twice the images, and their saddles and descents, in our DFT code (157 atoms): 283 s on 8 vCPUs (AMD EPYC).", "r²SCAN relaxation and single point, in our DFT code, 4 runs (157 atoms): 139 to 179 s each on 8 vCPUs (AMD EPYC).", "single points in HSE06, DD-PBE0, HISS, with the search for lower states, in our DFT code, 14 runs (157 atoms): 38 to 53 s each on one H100.", "HSE06 relaxation and single point, in our DFT code, 4 runs (157 atoms): 22 to 28 s each on one H100.", "the whole cell's rough r²SCAN force constants, by finite differences, in our DFT code, 14 runs (157 atoms): 111 to 180 s each on one H100.", "r²SCAN saddle search and single point, in our DFT code, 10 runs (157 atoms): 165 to 351 s each on 8 vCPUs (AMD EPYC, Intel Xeon).", "HSE06 saddle search and single point, in our DFT code, 10 runs (157 atoms): 23 to 54 s each on one H100.", "the molecule H₂ in each method, in our DFT code (2 atoms): 42 s on one H200."]}